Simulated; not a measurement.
{"formula": "LaAg3Se3", "space_group": "R-3", "property": "Seebeck coefficient against doping and temperature", "of": {"carriers": "electrons"}, "method": {"name": "Boltzmann equation at a constant relaxation time, on HSE06's bands with spin–orbit coupling, as our own script fitted them to its levels and r²SCAN's", "program": "The DFT code and BoltzTraP2 26.3.1", "known_error": "In our only tests with gaps over 1 eV in r²SCAN, on three oxides and TiCoSb, whose gaps reach 2.2 eV, it fell short of all 14 measured coefficients, typically by a third."}, "notes": ["BoltzTraP2 interpolated the bands from 79 k-points that symmetry leaves distinct, and misses further points near the edges by about 2 meV.", "Each mass is that of one parabolic band with as many electrons and the same conductivity or Seebeck coefficient.", "The values without an axis are for grains of all orientations side by side.", "While one sign of carrier conducts, the coefficient depends on how the relaxation time changes with energy, and not on its length. The second set of values has scattering in proportion to the density of states, which in doped crystals missed measurements by more, nearly always falling short, and sometimes had the wrong sign.", "The highest power factor is sought among the dopings of 10¹⁷ to 10²¹ per cm³ that give the coefficient the carriers' own sign, and leave the Fermi level within 0.5 eV of the gap.", "Doping only moves the Fermi level in the static crystal's bands, which is crude at 10²¹ per cm³. Phonon drag and polarons are left out, and whether the crystal can be so doped or so heated isn't calculated.", "The remaining notes are on the crystal's structure and ground state.", "r²SCAN+rVV10 puts Cu's and Ag's filled d levels too high, so such a compound's gap is typically 0.6 to 1.1 eV too narrow, and can close."], "caution": "Some of these results are doubtful; see the notes after them.", "values": {"net_doping_per_cm3": [1e+18, 1e+19, 1e+20, 1e+21], "seebeck_coefficient_microvolt_per_K": {"300 K": [-287, -117, -32, null], "600 K": [-379, -192, -62, null], "900 K": [-435, -243, -91, null]}, "seebeck_coefficient_with_scattering_by_density_of_states_microvolt_per_K": {"300 K": [-235, -78, -9, null], "600 K": [-322, -140, -21, null], "900 K": [-374, -184, -35, null]}, "seebeck_coefficient_by_axis_microvolt_per_K": {"a": {"300 K": [-285, -115, -29, null], "600 K": [-375, -188, -58, null], "900 K": [-430, -238, -84, null]}, "c": {"300 K": [-290, -120, -35, null], "600 K": [-384, -198, -69, null], "900 K": [-443, -252, -100, null]}}, "conductivity_over_relaxation_time_1e18_per_ohm_m_s": {"300 K": [0.14, 1.3, 9.9, null], "600 K": [0.13, 1.2, 9.6, null], "900 K": [0.12, 1.1, 9.0, null]}, "conductivity_over_relaxation_time_by_axis_1e18_per_ohm_m_s": {"a": {"300 K": [0.13, 1.2, 8.4, null], "600 K": [0.11, 1.1, 8.1, null], "900 K": [0.1, 1.0, 7.6, null]}, "c": {"300 K": [0.15, 1.5, 13, null], "600 K": [0.15, 1.4, 12, null], "900 K": [0.14, 1.4, 12, null]}}, "undoped_seebeck_coefficient_microvolt_per_K": {"900 K": -641}, "undoped_seebeck_coefficient_with_scattering_by_density_of_states_microvolt_per_K": {"900 K": -948}, "undoped_seebeck_coefficient_by_axis_microvolt_per_K": {"a": {"900 K": -614}, "c": {"900 K": -684}}, "undoped_conductivity_over_relaxation_time_1e18_per_ohm_m_s": {"900 K": 9.2e-05}, "undoped_conductivity_over_relaxation_time_by_axis_1e18_per_ohm_m_s": {"a": {"900 K": 8.3e-05}, "c": {"900 K": 0.00011}}, "undoped_carriers_of_each_sign_per_cm3": {"900 K": 650000000000000.0}, "fermi_level_above_the_conduction_band_bottom_eV": {"300 K": [-0.02, 0.07, 0.33, null], "600 K": [-0.1, 0.04, 0.32, null], "900 K": [-0.2, 0.0, 0.3, null]}, "conductivity_mass_in_electron_masses": {"300 K": [0.21, 0.22, 0.29, null], "600 K": [0.22, 0.23, 0.29, null], "900 K": [0.24, 0.25, 0.31, null]}, "seebeck_mass_in_electron_masses": {"300 K": [0.2, 0.2, 0.23, null], "600 K": [0.2, 0.21, 0.23, null], "900 K": [0.21, 0.21, 0.23, null]}, "highest_power_factor_over_relaxation_time_1e10_W_per_m_K2_s": {"300 K": 1.8, "600 K": 4.8, "900 K": 8.4}, "doping_at_that_power_factor_per_cm3": {"300 K": 7e+18, "600 K": 2e+19, "900 K": 4e+19}, "seebeck_coefficient_at_that_power_factor_microvolt_per_K": {"300 K": -136, "600 K": -136, "900 K": -143}, "gap_of_these_bands_eV": 1.71}, "structure": {"cell": {"a": 7.509, "c": 21.143}, "sites": [["Ag", "18f", 0.0031, 0.3497, 0.3731], ["La", "6c", 0, 0, 0.1664], ["Se", "18f", -0.0064, 0.3338, 0.9101]], "relaxed_in": "r²SCAN+rVV10", "starting_structure": "a calculated one, made by putting other elements into a structure from the Materials Project or the Crystallography Open Database and relaxing it with the learned potential PET-OMat"}, "ground_state": {"method": "r²SCAN+rVV10", "program": "dft", "energy_above_hull_meV_per_atom": 34, "magnetic_order": "none"}, "notes_on_the_results": {"notes": ["The bands are r²SCAN's, corrected by a fit to HSE06's own levels at 34 k-points. Near the edges the fit misses a point that is left out of it by about 4 meV, on average.", "The bands have a gap of 1.71 eV, against a gap of 1.29 eV in r²SCAN with spin–orbit coupling. HSE06 places f bands only roughly, so these results would be unreliable if the narrow f bands of La lay near a band edge, which this calculation doesn't tell.", "Within 0.3 eV of their bottom, the conduction bands have minima at Γ (one valley).", "The undoped values hang on the gap, and the coefficient above all on the assumption that electrons and holes have the same relaxation time. At 900 K they hold only for a perfect crystal, since a real one's defects can outnumber so few carriers. At 900 K the coefficient can be tens of μV/K off, since the sums count no state over 18 kT from the Fermi level. At 300 and 600 K the gap is too wide for the sums to give them.", "A null Seebeck coefficient at one doping is where the Fermi level would lie over 0.5 eV beyond the gap, which wasn't calculated."]}, "run_times": {"this_property": ["r²SCAN single point, 2 runs (14 atoms): 12 s (3×3×3 k-mesh) and 24 s (5×5×5 k-mesh) on 4 vCPUs (AMD EPYC).", "r²SCAN single point with band energies (14 atoms, 3×3×3 k-mesh, bands at 50 k-points): 11 s on 16 vCPUs (AMD EPYC).", "r²SCAN single point with band energies (14 atoms, 3×3×3 k-mesh, bands at 3 k-points): 11 s on 4 vCPUs (AMD EPYC).", "r²SCAN+SOC single point with band energies, 5 runs (14 atoms, 3×3×3 k-mesh): from 11 s (bands at 9 k-points) to 66 s (bands at 43 k-points) on 16 vCPUs, summing to 2.5 min.", "Gaussian-process model of a hybrid's correction to the bands, 3 runs: 1 to 2 s each on 4 vCPUs (AMD EPYC), summing to 4 s.", "HSE06+SOC single point with band energies, 5 runs (14 atoms, 16 k-points, bands at 6 k-points, light settings): 3.2 to 4.8 min each on 32 vCPUs (Intel Xeon), summing to 20 min.", "BoltzTraP2, band interpolation and Boltzmann transport (14 atoms, 9 bands, 79 irreducible k-points): 5 s on 4 vCPUs (AMD EPYC).", "BoltzTraP2, band interpolation and search for valleys (14 atoms, 9 bands, 79 irreducible k-points): 3 s on 4 vCPUs (AMD EPYC).", "Together these used 11 vCPU-hours."]}}